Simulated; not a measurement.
{"formula": "Ca4Pd3Sb8", "space_group": "P-4m2", "property": "electric field gradients and quadrupole couplings", "method": {"name": "r²SCAN+rVV10", "program": "our DFT code", "known_error": "In our tests on 74 crystals, 83 quadrupole couplings of various elements lay typically 10% from the measured ones, and within 25% four times in five, though small ones can be far off."}, "notes": ["The gradients are for atoms at rest. Vzz is the tensor's principal value of largest size. A coupling is the size of eQVzz/h, for the isotope's tabulated quadrupole moment Q (Stone, IAEA, INDC(NDS)-0833, 2021). A site's number counts its element's sites in the structure's order.", "Spin–orbit coupling is left out, which can move the gradients at and beside Sb. In our tests it moved some heavy elements' by next to nothing, and Bi's in Bi₂Se₃ by over half."], "caution": "Some of these results are doubtful; see the notes after them.", "values": {"sites": {"Ca1": {"Vzz_1e21_V_per_m2": -0.48, "asymmetry": 0.34, "isotope": "43Ca", "quadrupole_coupling_size_MHz": 0.473, "highest_NQR_line_MHz": 0.1}, "Ca2": {"Vzz_1e21_V_per_m2": 0.35, "asymmetry": 0.16, "isotope": "43Ca", "quadrupole_coupling_size_MHz": 0.347, "highest_NQR_line_MHz": 0.074}, "Pd1": {"Vzz_1e21_V_per_m2": 2.94, "asymmetry": 0.0, "isotope": "105Pd", "quadrupole_coupling_size_MHz": 46.9, "highest_NQR_line_MHz": 14.1}, "Pd2": {"Vzz_1e21_V_per_m2": 3.02, "asymmetry": 0.0, "isotope": "105Pd", "quadrupole_coupling_size_MHz": 48.2, "highest_NQR_line_MHz": 14.5}, "Pd3": {"Vzz_1e21_V_per_m2": 4.02, "asymmetry": 0.0, "isotope": "105Pd", "quadrupole_coupling_size_MHz": 64.1, "highest_NQR_line_MHz": 19.2}, "Sb1": {"Vzz_1e21_V_per_m2": -35.7, "asymmetry": 0.03, "Vzz_axis": "along c", "isotope": "121Sb", "quadrupole_coupling_size_MHz": 469, "highest_NQR_line_MHz": 141}, "Sb2": {"Vzz_1e21_V_per_m2": -38.8, "asymmetry": 0.0, "Vzz_axis": "along c", "isotope": "121Sb", "quadrupole_coupling_size_MHz": 509, "highest_NQR_line_MHz": 153}, "Sb3": {"Vzz_1e21_V_per_m2": 11.8, "asymmetry": 0.63, "Vzz_axis": "along c", "isotope": "121Sb", "quadrupole_coupling_size_MHz": 155, "highest_NQR_line_MHz": 43.6}, "Sb4": {"Vzz_1e21_V_per_m2": 10.2, "asymmetry": 0.04, "Vzz_axis": "along c", "isotope": "121Sb", "quadrupole_coupling_size_MHz": 134, "highest_NQR_line_MHz": 40.2}}}, "structure": {"cell": {"a": 4.421, "c": 19.624}, "sites": [["Ca", "2g", 0, 0.5, 0.1258], ["Ca", "2g", 0, 0.5, 0.619], ["Pd", "1a", 0, 0, 0], ["Pd", "1b", 0.5, 0.5, 0], ["Pd", "1c", 0.5, 0.5, 0.5], ["Sb", "2e", 0, 0, 0.2514], ["Sb", "2f", 0.5, 0.5, 0.2528], ["Sb", "2g", 0, 0.5, 0.4334], ["Sb", "2g", 0, 0.5, 0.9241]], "relaxed_in": "r²SCAN+rVV10", "starting_structure": "a calculated one from the Alexandria database"}, "ground_state": {"method": "r²SCAN+rVV10", "program": "our DFT code", "energy_above_hull_meV_per_atom": 78, "magnetic_order": "none"}, "notes_on_the_results": {"notes": ["By Löwdin's projections, Sb1's p orbital along the axis of Vzz holds 1.43 electrons, and the two across it 1.00 each on average; Sb2's p orbital along the axis of Vzz holds 1.45 electrons, and the two across it 1.00 each on average; Sb3's p orbital along the axis of Vzz holds 1.12 electrons, and the two across it 1.25 each on average. These counts move charge from anions to cations, so they compare only between sites with like neighbours, and to about 0.03 electron. In our tests such counts followed large changes of a gradient, but not always those of about 10%.", "The gradient at Pd1, Pd2 and Pd3 is what is left of large parts that cancel. In our repeats of gradients over 0.3 × 10²¹ V/m² that passed our other checks, our DFT code's and VASP's sizes differed by over a quarter at 3 of 36 sites of Pd and 12 of 55 of Pt.", "At Ca1, Ca2, Pd1, Pd2 and Pd3, a coarser mesh of k-points may change the gradient by up to a quarter, or by 0.04 × 10²¹ V/m² where it is small."]}, "run_times": {"this_property": ["Our DFT code, r²SCAN+rVV10 single point with electric field gradients, 2 runs (15 atoms): 33 s (256 k-points) and 47 s (484 k-points) on 16 vCPUs (Intel Xeon).", "Our DFT code, r²SCAN+rVV10 single point (15 atoms, 256 k-points): 50 s on 16 vCPUs (Intel Xeon).", "Together these used 35 vCPU-minutes."]}}